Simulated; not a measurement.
{"formula": "Ba3VO5", "space_group": "I4/mcm", "property": "lattice thermal conductivity", "of": {"temperature_K": 300}, "method": {"name": "harmonic phonons by finite displacements in r²SCAN+U", "program": "Our DFT code for the forces and phonopy 4.13 for the interpolation, with our own scripts for the force constants and sums", "known_error": "In our tests of r²SCAN, 11 of 136 crystals with a measured structure had an imaginary mode, and in 7 crystals whose lowest mode was at 20i to 73i cm⁻¹, VASP's lay within 9 cm⁻¹ of it."}, "notes": ["Those differ slightly, which adds to the error of any difference between the runs, and can by itself fail a check.", "Wavevectors q are in the reciprocal axes of the conventional cell.", "The remaining notes are on the crystal's structure and ground state.", "r²SCAN+U can choose the wrong magnetic order, or give one to a crystal that really has none.", "A U can give moments to a compound with one d electron that really has none, as it does the metal SrVO₃, and VO₂, whose ions really pair."], "caution": "Some of these results are doubtful; see the notes after them.", "values": {"conductivity_W_per_m_K": null}, "structure": {"cell": {"a": 7.269, "c": 11.891}, "sites": [["Ba", "4a", 0, 0, 0.25], ["Ba", "8h", 0.1796, 0.6796, 0], ["V", "4b", 0, 0.5, 0.25], ["O", "4c", 0, 0, 0], ["O", "16l", 0.1358, 0.6358, 0.344]], "relaxed_in": "r²SCAN+U (U = 1 eV on V)", "starting_structure": "a calculated one from the Materials Project"}, "ground_state": {"method": "r²SCAN+U", "program": "our DFT code", "energy_above_hull_meV_per_atom": 0, "magnetic_order": "antiferromagnetic", "kind_of_order_is_decided_in_this_method": false}, "notes_on_the_results": {"notes": ["No conductivity was calculated, since the Boltzmann equation needs every phonon to be real.", "There are imaginary modes at 4 of the 4 wavevectors that were calculated. The lowest calculated mode is 91i cm⁻¹ at the zone-boundary point q = (0, 0, 1). It has 84% of its kinetic energy on O and 16% on Ba. O moves furthest. So the crystal would distort at 0 K, unless zero-point motion prevents it. Heat can make such a structure stable, which harmonic phonons can't show.", "The remaining notes are on the crystal's structure and ground state.", "The magnetic order is undecided, since the lowest states are too close to rank with confidence.", "The gap depends on the order: in r²SCAN+U and on the same k-points, another state, with a net moment of 1.0 μB per formula unit, has a gap that is 0.17 eV narrower."]}, "run_times": {"this_property": ["Our DFT code, r²SCAN+U single point, 42 runs (spin-polarised): from 18 s (18 atoms, 128 k-points) to 2.6 min (36 atoms, 64 k-points) on 16 vCPUs (AMD EPYC), summing to 68 min.", "Our DFT code, PBEsol+U single point (18 atoms, 32 k-points, spin-polarised): 17 s on 4 vCPUs (AMD EPYC 9R45).", "Our DFT code, PBEsol+U search for the lowest filling of the orbitals, 2 runs (18 atoms, 2×2×2 k-mesh, spin-polarised, light settings): 4 to 22 s each on 4 vCPUs (AMD EPYC).", "Our DFT code, PBEsol+U single point, 4 runs (18 atoms, spin-polarised): from 7 s (16 k-points, light settings) to 60 s (128 k-points) on 4 vCPUs (Intel Xeon), summing to 95 s.", "Our DFT code, PBEsol+U relaxation (18 atoms, 75 k-points, spin-polarised, 6 steps): 47 s on 4 vCPUs (Intel Xeon 6975P-C).", "Our DFT code, PBEsol+U single point with band energies (18 atoms, 128 k-points, bands at 62 k-points, spin-polarised): 28 s on 16 vCPUs (AMD EPYC).", "Our DFT code, PBEsol+U single point with band energies (18 atoms, 128 k-points, bands at 19 k-points, spin-polarised): 50 s on 4 vCPUs (Intel Xeon Platinum 8259CL).", "Our DFT code, PBEsol+U DFPT permittivity and Born charges with their ground state (18 atoms, 75 k-points, 144-point k-mesh for the field's response in a reduced basis, spin-polarised): 2.7 min on one H100 GPU.", "phonopy, phonon spectrum and thermal properties from given force constants (18 atoms): 4 s on 4 vCPUs (AMD EPYC).", "phonopy, phonon density of states from given force constants (18 atoms): 3 s on 4 vCPUs (AMD EPYC).", "Together these used 18 vCPU-hours and 2.7 min of an H100."]}}